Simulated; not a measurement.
{"property": "capture of carriers at a defect's level", "host": "β-Si₃N₄", "formula": "Si3N4", "space_group": "P6_3/m", "defect": "an interstitial Ta", "symbol": "Ta_i", "level": "(+1/0)", "series": ["Capture at the levels of Ta_i in β-Si₃N₄", "Capture at the (+1/0) level of Ta_i in β-Si₃N₄, alone and with a neighbouring defect", "Capture at the (+1/0) level of interstitials in β-Si₃N₄", "Capture at the (+1/0) level of interstitial Ta, in several hosts"], "method": "Every value is calculated by DFT, and not measured, in our plane-wave PAW DFT code. Each is under its method's name: the screened hybrid HSE06; DD-r²SCAN, which is r²SCAN with a share of 1/ε∞ = 0.248 of unscreened exact exchange; the middle-range hybrid HISS; or plain r²SCAN, whose gap is too narrow. The cell has 168 sites, on r²SCAN's lattice, with one mean-value k-point and smooth cutoffs centred on 480 eV (HSE06 and HISS) and 510 eV (DD-r²SCAN and r²SCAN). Each charge's start came from a search of many sites, shapes and spins in r²SCAN and HSE06. HSE06 relaxed those starts. To find two states that a downhill path joins, one charge's structure is then given the other charge and relaxed. Each method relaxed both states at those spins, and followed each along the line through the minima, with closed shells kept unpolarised. Lower electronic states were searched for at both minima's structures, and not at the other points. The points take a looser SCF tolerance than the default, which moved a test's energy by under 0.2 meV. Where the carrier leaves its orbital on the defect, the difference of the two curves is extended as a straight line. Levels have Kumagai and Oba's correction (Phys. Rev. B 89, 195205), and count from that method's own band edges. The ions beyond the cell are added, as a second vibration that a point charge displaces, to the relaxation energies, Huang–Rhys factors, light, barriers and cross-sections. Cross-sections follow Alkauskas, Yan and Van de Walle (Phys. Rev. B 90, 075202), on each method's anharmonic curves. All take HSE06's electron–phonon coupling with the bands within 26 meV of the edge, uncorrected for the cell's charge, and a point charge's Sommerfeld factor at HSE06's harmonic mean mass. That analysis is by our own code. There is no spin–orbit coupling, dispersion term, vibrational entropy or narrowing of the gap by vibrations.", "lab_check": {"result": "This kind missed most of the marks that were set before it was compared with measurements. Only its levels passed. The figures are HSE06's, mostly for Si, Ge and GaN, and no gate oxide or silicon nitride was checked.", "levels": "Passed in HSE06 and DD-r²SCAN, and missed in the other two. 55 of 57 were found, and missed by 0.13 eV on average (10% of the gap), and by up to 0.67. DD-r²SCAN's missed by 0.13, HISS's by 0.18 and r²SCAN's by 0.28. Differences within a host missed by 0.14 eV, which is 90% of their mean size, though those over 0.2 eV had the right sign in 93% of pairs. The only three in oxides (Ga₂O₃ and ZnO) were all about 0.4 eV too shallow (34 to 71% of their depth). HSE06's gaps of GaN and AlN are 8% too narrow, and the other hybrids' 5 to 16% too wide. Oxides' gaps may be further off.", "relaxation_energies": "Missed. 20 were too large by 0.17 eV on average (53% of the measured mean), as an offset and not a factor, and the other hybrids' were larger still. In GaN about 0.07 eV of that comes from how the measured ones are defined. Changes within a host were good to 28%, and those over 0.1 eV had the right sign in 96% of pairs. Ten phonon energies were 37% too low, largely as they leave out the ions beyond the cell.", "light": "Missed. All 16 energies were too low, by 0.45 eV on average (17%; DD-r²SCAN's missed by 12% and HISS's by 11%) and by up to 1.3 in ZnO, though changes over 0.2 eV within a host all had the right sign. Ten widths in GaN were within 11% on average, but their order was unreliable.", "cross_sections": "Missed badly. 30 of 44 got a value. The 16 that release under three times their relaxation energy were off by a median factor of 10, and by up to 10⁵. The other 14 were off by a median factor of about 6,000, and by up to 10¹⁰ or more, nearly all too low, as were all 7 at attractive centres.", "barriers": "Missed. The cross-sections' own had a value for only 11, which missed by 0.02 eV on average, or as much as their size. Of the 16 classical barriers on the curves, 8 were under 0.1 eV, and the rest were 0.12 to 2.3 eV. So a high barrier or a small cross-section here doesn't show that the real capture is slow."}, "known_error": "A random sample, of 69 levels of 25 defects, was repeated in HSE06 in a cell about twice as large, at one k-point. In gaps over 2 eV the levels moved by 0.3% of the gap on average, the relaxation energies by 1.5% of their mean and the barriers by 5% of theirs. In narrower gaps those were 1.3%, 7% and 27%, the last mostly in a few cases. Cross-sections typically moved under twofold, but at worst by over 10⁵ (in Ge). By the later, fuller set of those repeats, about one in nine distances between the minima, and one in seven Huang–Rhys factors, moved by 10% or more. Searching 26 crossings in all coordinates changed their barriers by about 20% of their mean, and lowered 5 by over 0.1 eV. In a small cell, VASP's HSE06 repeated 172 sums of the two relaxation energies to 0.3% of their mean in the wider gaps, and to 0.5% in the narrower. In one more it ended in another electronic state, and was 55% higher. A barrier that rests on an extended curve is rough. Searching 47 defects again, with three times the random moves, found a state that was over 0.1 eV lower at 5 of their 154 stable charges (3%), all in oxides.", "definitions": "Q is the mass-weighted distance along the straight line from the higher charge's minimum (x = 0) to the lower's (x = 1). A charge's relaxation energy is its energy at the other's structure above its own minimum. Its phonon energy is from the cell's curvature along Q about that minimum, and its Huang–Rhys factor counts the phonons in its relaxation. A barrier on the curves is the least classical energy at which the two states meet, with the carrier at its band's edge. Tunnelling or a crossing off the line can make a real activation energy far lower, and a repulsive centre's field adds to it. Marcus's is (released − λ)²/4λ, for the mean relaxation energy λ, where the two are within twofold. A capture is inverted if it releases more than the final charge's relaxation energy. Light's energies are vertical ones, between the level and that band's edge. They're given where they lie in the gap and both charges keep the carrier on the defect, and don't show that it glows. A width is at half height, for a Gaussian. It takes one vibration along the line for all those in the cell, and so is narrower than they would give wherever soft and stiff ones both take part. A cross-section is for direct capture by many phonons alone, into one final structure, and is the coefficient over √(3kT/m), with the density-of-states mass. It leaves out capture through excited or hydrogen-like states, other vibrations, Auger capture and light, so a real one can be far larger. The carrier is taken to be in its band, though many oxides trap holes by themselves. A host's atom between the sites, with an empty site beside it, has sometimes just swung aside by about 1 Å, with its bonds whole. A small v is a vacancy.", "band_gap_eV": {"HSE06": 5.77, "DD-r²SCAN": 6.95, "HISS": 6.62, "r²SCAN": 4.99}, "level_above_valence_band_eV": {"HSE06": 3.73, "DD-r²SCAN": 4.41, "HISS": 4.47, "r²SCAN": 3.03}, "distance_between_the_minima_u½Å": {"HSE06": 1.06, "DD-r²SCAN": 1.07, "HISS": 1.02, "r²SCAN": 1.09}, "longest_move_of_an_atom_Å": {"HSE06": 0.07, "DD-r²SCAN": 0.07, "HISS": 0.07, "r²SCAN": 0.08}, "part_of_each_relaxation_energy_from_ions_beyond_the_cell_eV": 0.21, "states": [{"charge": 1, "net_spin_μB": 2, "structure_in_HSE06": "One Ta lies between the sites, with 6 N at 2.40 to 2.41 Å and 6 Si at 2.77 to 2.83 Å. Only an atom's twelve nearest neighbours are counted, and others may be as near as the last.", "relaxation_energy_eV": {"HSE06": 0.65, "DD-r²SCAN": 0.69, "HISS": 0.67, "r²SCAN": 0.65}, "phonon_energy_meV": {"HSE06": 57, "DD-r²SCAN": 60, "HISS": 62, "r²SCAN": 56}, "Huang_Rhys_factor": {"HSE06": 9.3, "DD-r²SCAN": 9.6, "HISS": 9.2, "r²SCAN": 9.6}}, {"charge": 0, "net_spin_μB": 1, "structure_in_HSE06": "One Ta lies between the sites, with 6 N at 2.44 Å and 6 Si at 2.76 Å. Only an atom's twelve nearest neighbours are counted, and others may be as near as the last.", "relaxation_energy_eV": {"HSE06": 0.6, "DD-r²SCAN": 0.63, "HISS": 0.62, "r²SCAN": 0.6}, "phonon_energy_meV": {"HSE06": 54, "DD-r²SCAN": 56, "HISS": 58, "r²SCAN": 53}, "Huang_Rhys_factor": {"HSE06": 8.8, "DD-r²SCAN": 9.2, "HISS": 8.7, "r²SCAN": 9.0}}], "electron_capture": {"reaction": "Ta_i(+1) + e⁻ → Ta_i(0)", "centre": "attractive", "energy_released_eV": {"HSE06": 2.04, "DD-r²SCAN": 2.54, "HISS": 2.16, "r²SCAN": 1.96}, "Marcus's_barrier_eV": {"HSE06": 0.81, "DD-r²SCAN": 1.34, "HISS": 0.87, "r²SCAN": 0.71}, "emitted_light_eV": {"HSE06": 1.45, "DD-r²SCAN": 1.91, "HISS": 1.53, "r²SCAN": 1.36}, "its_width_at_0_K_eV": {"HSE06": 0.51, "DD-r²SCAN": 0.52, "HISS": 0.52, "r²SCAN": 0.5}, "absorbed_light_that_frees_the_carrier_eV": {"HSE06": 2.69, "DD-r²SCAN": 3.23, "HISS": 2.83, "r²SCAN": 2.62}, "doubts_on_the_cross_section": "In HSE06 the capture releases over three times its relaxation energy, where one vibration gives far too little, and other routes usually take over. The coupling along the line is very weak, as it is where symmetry forbids it, so other vibrations, or a band just past the edge, may carry the capture. The coupling is that of one of several orbitals of nearly the same energy, so the carrier's own may differ. An attractive centre often captures much faster through its hydrogen-like states.", "direct_multiphonon_cross_section_at_300_K_cm²": {"HSE06": 1.3e-23, "DD-r²SCAN": "under 1e-24", "HISS": 5.8e-24, "r²SCAN": 3.7e-23}, "in_HSE06": {"coupling_eV_per_u½Å": 0.0002, "coupling_taken_at": "Ta_i(0)", "Sommerfeld_factor_at_300_K": 14.0, "coefficient_at_300_K_cm³_per_s": 1.8e-16, "cross_section_cm²": {"150 K": 1.6e-23, "450 K": 1.9e-23}, "its_activation_energy_near_300_K_eV": 0.01}}, "hole_capture": {"reaction": "Ta_i(0) + h⁺ → Ta_i(+1)", "centre": "neutral", "energy_released_eV": {"HSE06": 3.73, "DD-r²SCAN": 4.41, "HISS": 4.47, "r²SCAN": 3.03}, "barrier_rests_on_an_extended_curve_in": "HSE06, DD-r²SCAN, HISS and r²SCAN", "barrier_on_the_curves_eV": {"HSE06": "over 2.5", "DD-r²SCAN": "over 2.5", "HISS": "over 2.5"}, "Marcus's_barrier_eV": {"HSE06": "over 2.5", "DD-r²SCAN": "over 2.5", "HISS": "over 2.5", "r²SCAN": 2.3}, "emitted_light_eV": {"HSE06": 3.08, "DD-r²SCAN": 3.73, "HISS": 3.8, "r²SCAN": 2.37}, "its_width_at_0_K_eV": {"HSE06": 0.53, "DD-r²SCAN": 0.56, "HISS": 0.55, "r²SCAN": 0.54}, "absorbed_light_that_frees_the_carrier_eV": {"HSE06": 4.32, "DD-r²SCAN": 5.04, "HISS": 5.09, "r²SCAN": 3.62}, "doubts_on_the_cross_section": "In HSE06 the capture releases over three times its relaxation energy, where one vibration gives far too little, and other routes usually take over.", "direct_multiphonon_cross_section_at_300_K_cm²": {"HSE06": "under 1e-24", "DD-r²SCAN": "under 1e-24", "HISS": "under 1e-24", "r²SCAN": "under 1e-24"}, "in_HSE06": {"coupling_eV_per_u½Å": 0.0048, "coupling_taken_at": "Ta_i(+1)", "Sommerfeld_factor_at_300_K": 1.0}}, "agreement_between_methods": {"the_level_lies": {"in the gap's upper half": "HSE06, DD-r²SCAN, HISS and r²SCAN"}, "the_lower_barrier_on_the_curves_is": {"the electron's": "HSE06, DD-r²SCAN, HISS and r²SCAN"}, "the_electron's_capture_is": {"inverted": "HSE06, DD-r²SCAN, HISS and r²SCAN"}, "the_hole's_capture_is": {"inverted": "HSE06, DD-r²SCAN, HISS and r²SCAN"}, "range_of_λ_among_the_hybrids_as_percent_of_its_mean": 6}, "atoms_in_HSE06": {"orbital_that_takes_the_carrier": "By Löwdin's projections at x = 0.5 and one k-point, which can make like atoms differ, it has 71% on Ta1 (mostly d), and 2% on the half of the atoms that is furthest from the defect.", "bonds_and_near_distances_that_change_most_Å_from_+1_to_0": ["N1–Ta1 2.402 → 2.439", "N2–Ta1 2.403 → 2.439", "Si3–N6 1.708 → 1.743", "Si2–N5 1.708 → 1.743", "N4–Ta1 2.405 → 2.439", "N3–Ta1 2.405 → 2.439"], "columns": "atom | place at x = 0, in Å from the defect's middle | move to x = 1, in Å | moments at x = 0 and 1, in μB | Bader charges likewise", "nearest_atoms": ["Ta1 | 0.00 0.00 0.00 | 0.00 0.00 0.00 | 1.42 0.72 | 1.06 0.70", "N1 | 1.33 1.86 0.72 | 0.02 0.02 0.03 | 0.02 0.01 | -2.40 -2.42", "N2 | -1.33 -1.86 -0.72 | -0.02 -0.02 -0.03 | 0.02 0.01 | -2.40 -2.42", "N3 | -2.28 0.21 0.73 | -0.03 0.01 0.03 | 0.02 0.01 | -2.38 -2.42", "N4 | 2.28 -0.21 -0.73 | 0.03 -0.01 -0.03 | 0.02 0.01 | -2.38 -2.42", "Si1 | -2.23 -1.55 0.76 | 0.07 0.03 0.01 | 0.04 0.01 | 3.16 3.12", "Si2 | -2.47 1.15 -0.77 | 0.06 -0.03 0.00 | 0.04 0.01 | 3.17 3.13", "Si3 | 2.47 -1.15 0.77 | -0.06 0.03 0.00 | 0.04 0.01 | 3.17 3.12", "N5 | -3.81 2.20 -0.72 | 0.03 -0.02 -0.01 | 0.00 0.00 | -2.39 -2.39", "N6 | 3.81 -2.20 0.72 | -0.03 0.02 0.01 | 0.00 0.00 | -2.39 -2.39"]}, "curves_in_HSE06": {"columns": "x | Q in u½Å | the cell's energy in eV above its own minimum, of Ta_i(+1) | of Ta_i(0). Brackets mark a point that the curve leaves out, as one charge's electrons are changing their state there or before it, and a dash one that wasn't obtained.", "points": ["-2.40 | -2.55 | 2.602 | 4.398", "-1.77 | -1.88 | 1.401 | 2.923", "-1.16 | -1.23 | 0.601 | 1.791", "-0.56 | -0.60 | 0.141 | 0.943", "0.00 | 0.00 | 0.000 | 0.390", "0.25 | 0.27 | 0.028 | 0.220", "0.50 | 0.53 | 0.111 | 0.098", "0.75 | 0.80 | 0.250 | 0.025", "1.00 | 1.06 | 0.441 | 0.000", "1.60 | 1.70 | (0.998) | 0.142", "2.23 | 2.37 | – | 0.603", "2.86 | 3.04 | – | 1.403", "3.52 | 3.75 | – | 2.604"]}, "host_crystal": {"primitive_cell_Å": ["0.0000 0.0000 -2.9061", "3.8027 -6.5865 0.0000", "-7.6055 0.0000 0.0000"], "supercell_matrix": [[0, 2, 1], [0, 1, -1], [-4, -1, 0]], "nearest_image_Å": 13.2, "means_over_directions_in_r²SCAN": {"optical_permittivity": 4.02, "static_permittivity": 7.75, "mean_longitudinal_optical_phonon_meV": 130}, "masses_of_one_band_and_valley_in_HSE06": {"electron": {"density_of_states": 0.71, "harmonic_mean": 0.47}, "hole": {"density_of_states": 1.0, "harmonic_mean": 0.96}}}, "run_times": ["HSE06 relaxation and search for lower electronic states in our DFT code, 3 runs (169 atoms): 21 to 56 s each on one H100.", "HSE06 in our DFT code: both charges' relaxations, the points of both curves, and the searches for lower electronic states (169 atoms): 241 s on one H100.", "HSE06 relaxation of the perfect supercell, and band edges in the primitive cell, in our DFT code (168 atoms): 27 s on one H200.", "HSE06 electron–phonon couplings with the band edges in our DFT code (169 atoms): 139 s on one H100.", "DD-r²SCAN in our DFT code: both charges' relaxations, the points of both curves, and the searches for lower electronic states (169 atoms): 332 s on one H100.", "DD-r²SCAN relaxation of the perfect supercell, and band edges in the primitive cell, in our DFT code (168 atoms): 17 s on one H200.", "HISS in our DFT code: both charges' relaxations, the points of both curves, and the searches for lower electronic states (169 atoms): 316 s on one H100.", "HISS relaxation of the perfect supercell, and band edges in the primitive cell, in our DFT code (168 atoms): 37 s on one H200.", "r²SCAN in our DFT code: both charges' relaxations, the points of both curves, and the searches for lower electronic states (169 atoms): 709 s on 32 vCPUs (Intel Xeon).", "r²SCAN relaxation of the perfect supercell, and band edges in the primitive cell, in our DFT code (168 atoms): 12 s on 32 vCPUs (AMD EPYC)."]}